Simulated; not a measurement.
{"formula": "V9Te8", "space_group": "P1", "property": "a calculation that gave no result", "of": {"calculation": "a slab", "settings": {"faces": 3, "most_electrons": 3000, "hybrid_electrons": 1200, "states": true, "thickness": 12, "hybrid": true}, "face": "(1 -1 0)"}, "method": {"name": "a slab, for the crystal as relaxed in r²SCAN", "program": "dft"}, "notes": ["The remaining notes are on the crystal's structure and ground state.", "r²SCAN can choose the wrong magnetic order, or give one to a crystal that really has none."], "caution": "The crystal's structure or ground state is in some doubt; see the notes after the results.", "structure": {"cell": {"a": 7.33, "b": 7.308, "c": 7.928, "alpha": 74.07, "beta": 74.75, "gamma": 85.78}, "sites": [["V", "1a", 0, 0, 0], ["V", "1a", 0.0157, -0.0572, 0.5045], ["V", "1a", 0.0875, 0.7074, 0.8316], ["V", "1a", 0.0862, 0.7027, 0.2572], ["V", "1a", 0.1632, 0.4154, 0.0914], ["V", "1a", 0.1479, 0.4668, 0.5963], ["V", "1a", 0.3682, 0.7855, 0.9515], ["V", "1a", 0.3488, 0.777, 0.4615], ["V", "1a", 0.8004, 0.625, 0.1354], ["Te", "1a", 0.277, 0.0596, 0.664], ["Te", "1a", 0.2908, 0.0435, 0.1573], ["Te", "1a", 0.4331, 0.5114, 0.7615], ["Te", "1a", 0.4257, 0.5016, 0.259], ["Te", "1a", 0.7486, 0.908, 0.8334], ["Te", "1a", 0.7453, 0.8949, 0.3313], ["Te", "1a", 0.8984, 0.3563, 0.4244], ["Te", "1a", 0.8819, 0.3733, 0.9265]], "relaxed_in": "r²SCAN", "starting_structure": "a calculated one from the Materials Project"}, "ground_state": {"method": "r²SCAN", "program": "dft", "energy_above_hull_meV_per_atom": 62, "magnetic_order": "antiferromagnetic"}, "notes_on_the_results": {"notes": ["The slab of (1 -1 0) gave no values. A run needed more time or memory than it was given.", "The remaining notes are on the crystal's structure and ground state.", "The crystal's relaxation moved far from the starting structure.", "The ground state's band edges weren't searched for again with spin–orbit coupling, so its gap with that may be too wide.", "Without a U, the gap in r²SCAN of a compound with moments on an open d shell can be several times too narrow."]}, "run_times": {"this_calculation": ["The learned potential PET-OMat, first guess at the structure, which DFT may not use (34 atoms): 13 s on 4 vCPUs (Intel Xeon).", "The learned potential PET-OMat, screening and relaxations of candidate slabs, 7 runs: from 9 s (at most 96 atoms) to 3.9 min (at most 138 atoms, 4 faces) on 16 vCPUs, summing to 15 min.", "r²SCAN single point, 12 runs (spin-polarised): from 44 s (34 atoms, 42 k-points) to 9.2 min (170 atoms, 6 k-points, cell with vacuum) on 16 vCPUs (AMD EPYC), summing to 53 min.", "r²SCAN single point (102 atoms, 30 k-points, spin-polarised, cell with vacuum): 21 min on 32 vCPUs (Intel Xeon).", "r²SCAN relaxation in a fixed cell, 3 runs (spin-polarised, cell with vacuum): from 3.9 min (68 atoms, 6 k-points, 5 steps) to 11 min (102 atoms, 12 k-points, 6 steps) on 16 vCPUs (AMD EPYC), summing to 20 min.", "r²SCAN single point with band energies, 3 runs (spin-polarised): from 23 s (34 atoms, 12 k-points, bands at 1 k-point) to 15 min (102 atoms, 30 k-points, bands at 14 k-points, cell with vacuum) on 16 vCPUs (AMD EPYC), summing to 16 min.", "HSE06 single point with band energies, 2 runs (34 atoms, 8 k-points, bands at 2 k-points, spin-polarised): 91 s to 2.1 min each on 32 vCPUs (AMD EPYC).", "PBEsol+U single point (34 atoms, 4 k-points, spin-polarised): 3 s on one H100 GPU.", "PBEsol+U single point, 3 runs (34 atoms, 4 k-points, spin-polarised): 20 to 52 s each on 4 vCPUs, summing to 2.0 min.", "PBEsol+U search for the lowest filling of the orbitals (34 atoms, 4 k-points, spin-polarised, light settings): 2.3 min on 16 vCPUs (AMD EPYC).", "HSE06 single point, with its SCF unconverged (68 atoms, 6 k-points, spin-polarised, cell with vacuum): 27 min on 32 vCPUs (Intel Xeon).", "HSE06 single point (68 atoms, 6 k-points, spin-polarised, cell with vacuum): 6.1 h on 32 vCPUs (Intel Xeon).", "r²SCAN single point, out of memory, 2 runs (170 atoms, 24 k-points, spin-polarised, cell with vacuum): 15 to 16 s each on 16 vCPUs (AMD EPYC).", "Together these used 251 vCPU-hours and 3 s of an H100."]}}